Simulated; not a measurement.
{"formula": "BaTl2", "space_group": "P6_3/mmc", "property": "Bader charges", "method": {"name": "r²SCAN, with Bader's analysis of the density", "program": "our DFT code", "known_error": "In our tests on over 100 crystals, our DFT code's and VASP's mean charges of an element differed by 0.01 e in the median, and by about 0.3 e at most, in perchlorates, where our DFT code's match a calculation with all the electrons."}, "notes": ["A Bader charge is not an oxidation state: in a salt it's usually smaller, and in an alloy it also counts how the atoms share the space.", "Our own script averages the atoms' charges, and gives any maximum of the density on a bond between two like atoms of a non-metal or metalloid to those atoms.", "Electrons between the atoms, as in an electride, count as an atom's unless the density has a maximum there.", "The values leave out spin–orbit coupling."], "structure": {"cell": {"a": 5.288, "c": 8.579}, "sites": [["Ba", "2b", 0, 0, 0.25], ["Tl", "4f", "1/3", "2/3", 0.0463]], "relaxed_in": "r²SCAN", "starting_structure": "a calculated one from the Materials Project"}, "values": {"mean_charges_e": {"Ba": 1.21, "Tl": -0.61}, "mean_basin_volumes_Å3": {"Ba": 29.9, "Tl": 37.0}}, "ground_state": {"method": "r²SCAN", "program": "our DFT code", "energy_above_hull_meV_per_atom": 0, "magnetic_order": "none"}, "notes_on_the_results": {"notes": ["The remaining notes are on the crystal's structure and ground state.", "Spin–orbit coupling takes the ground state's density of states at the Fermi level from 0.12 to 0.09 per eV per atom."]}, "run_times": {"this_property": ["Our DFT code, r²SCAN single point with Bader charges (6 atoms, 600 k-points): 9 s on 4 vCPUs (AMD EPYC)."]}}